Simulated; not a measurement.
{"formula": "CaLa2S4", "space_group": "I-42d", "property": "effective masses", "method": {"name": "r²SCAN without spin–orbit coupling or phonons, as the bare bands' conductivity masses, averaged over each edge's carriers at 300 K", "program": "The DFT code and BoltzTraP2 26.3.1", "known_error": "In our tests against HSE06 with spin–orbit coupling, r²SCAN's mean masses were 8% off for the electrons of 12 semiconductors and 13% off for the holes of nine, which were mostly too light."}, "notes": ["A carrier's mass is the harmonic mean over directions.", "The distance to the next band is the least at one k-point, among the states within 0.1 eV of the edge.", "Spin–orbit coupling splits a degenerate valence top, and can make the holes' density-of-states mass lighter.", "Coordinates of k are in the reciprocal axes of the conventional cell.", "The remaining notes are on the crystal's structure and ground state.", "The gap in r²SCAN is typically 20 to 30% too narrow, by our tests."], "values": {"electron_mass_mₑ": 0.83, "electron_masses_by_direction_mₑ": {"in the ab plane": 0.89, "along c": 0.73}, "electron_density_of_states_mass_mₑ": 0.78, "effective_density_of_conduction_states_at_300_K_per_cm3": 1.7e+19, "conduction_bottom_at": "Γ", "distance_to_the_next_conduction_band_eV": 0.03, "hole_mass_mₑ": 1.0, "hole_masses_by_direction_mₑ": {"in the ab plane": 0.97, "along c": 1.1}, "hole_density_of_states_mass_mₑ": 2.0, "effective_density_of_valence_states_at_300_K_per_cm3": 7e+19, "valence_top_at": "zone-boundary point k = (0, 0, 1)", "distance_to_the_next_valence_band_eV": 0.0}, "structure": {"cell": {"a": 8.686, "c": 8.749}, "sites": [["Ca", "4a", 0, 0, 0], ["La", "8d", 0.3689, 0.25, 0.125], ["S", "16e", 0.0721, 0.181, 0.3041]], "relaxed_in": "r²SCAN", "starting_structure": "a calculated one from the Materials Project"}, "ground_state": {"method": "r²SCAN", "program": "dft", "energy_above_hull_meV_per_atom": 14, "magnetic_order": "none"}, "notes_on_the_results": {"notes": ["Two bands meet at the valence top."]}, "run_times": {"this_property": ["r²SCAN single point with band energies (14 atoms, 3×3×3 k-mesh, bands at 27 k-points): 28 s on 4 vCPUs (AMD EPYC).", "r²SCAN single point with band energies, 5 runs (14 atoms, 3×3×3 k-mesh): from 21 s (bands at 94 k-points) to 44 s (bands at 320 k-points) on 16 vCPUs (AMD EPYC), summing to 2.7 min.", "BoltzTraP2, band interpolation and Boltzmann transport (14 atoms, 9 bands, 480 irreducible k-points): 17 s on 4 vCPUs (AMD EPYC).", "Together these used 46 vCPU-minutes."]}}